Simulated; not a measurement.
{"formula": "Ca5Ge4", "space_group": "C2/m", "property": "electric field gradients and quadrupole couplings", "method": {"name": "r²SCAN", "program": "dft", "known_error": "In our tests on 74 crystals, 83 quadrupole couplings of various elements lay typically 10% from the measured ones, and within 25% four times in five, though small ones can be far off."}, "notes": ["The gradients are for atoms at rest. Vzz is the tensor's principal value of largest size. A coupling is the size of eQVzz/h, for the isotope's tabulated quadrupole moment Q (Stone, IAEA, INDC(NDS)-0833, 2021). A site's number counts its element's sites in the structure's order."], "caution": "Some of these results are doubtful; see the notes after them.", "structure": {"cell": {"a": 10.749, "b": 4.591, "c": 10.063, "beta": 111.37}, "sites": [["Ca", "2a", 0, 0, 0], ["Ca", "4i", 0.0989, 0, 0.3946], ["Ca", "4i", 0.241, 0, 0.8228], ["Ge", "4i", 0.3867, 0, 0.3901], ["Ge", "4i", 0.4519, 0, 0.1676]], "relaxed_in": "r²SCAN", "starting_structure": "a calculated one from the Alexandria database"}, "values": {"sites": {"Ca1": {"Vzz_1e21_V_per_m2": 7.02, "asymmetry": 0.23, "Vzz_axis": "at 88° to its shortest bond (to Ge)", "isotope": "43Ca", "quadrupole_coupling_size_MHz": 6.92, "highest_NQR_line_MHz": 1.48}, "Ca2": {"Vzz_1e21_V_per_m2": -0.72, "asymmetry": 0.15, "Vzz_axis": "along c", "isotope": "43Ca", "quadrupole_coupling_size_MHz": 0.708, "highest_NQR_line_MHz": 0.151}, "Ca3": {"Vzz_1e21_V_per_m2": 0.75, "asymmetry": 0.7, "Vzz_axis": "along b", "isotope": "43Ca", "quadrupole_coupling_size_MHz": 0.741, "highest_NQR_line_MHz": 0.151}, "Ge1": {"Vzz_1e21_V_per_m2": -11.4, "asymmetry": 0.68, "isotope": "73Ge", "quadrupole_coupling_size_MHz": 54.0, "highest_NQR_line_MHz": 8.65}, "Ge2": {"Vzz_1e21_V_per_m2": 9.82, "asymmetry": 0.84, "isotope": "73Ge", "quadrupole_coupling_size_MHz": 46.5, "highest_NQR_line_MHz": 7.29}}}, "ground_state": {"method": "r²SCAN", "program": "dft", "energy_above_hull_meV_per_atom": 30, "magnetic_order": "none"}, "notes_on_the_results": {"notes": ["At Ge1 and Ge2, a coarser mesh of k-points may change the gradient by up to a quarter, or by 0.04 × 10²¹ V/m² where it is small.", "Where the asymmetry is near 1, Vzz's sign and axis say little."]}, "run_times": {"this_property": ["r²SCAN single point with electric field gradients, 2 runs (9 atoms): 14 s (864 k-points) and 32 s (1,728 k-points) on 16 vCPUs (AMD EPYC)."]}}